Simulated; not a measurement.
{"formula": "AgCuIn2S4", "space_group": "I-4", "property": "Seebeck coefficient against doping and temperature", "of": {"carriers": "holes"}, "method": {"name": "Boltzmann equation at a constant relaxation time, on r²SCAN's bands with spin–orbit coupling", "program": "The DFT code and BoltzTraP2 26.3.1", "known_error": "In our tests on 18 doped crystals with gaps under 1 eV in r²SCAN, it missed 76 measured coefficients by 24 μV/K in the median, and nine in ten by under 100."}, "notes": ["BoltzTraP2 interpolated the bands from 138 k-points that symmetry leaves distinct, and misses further points near the edges by about 2 meV.", "The undoped values hang on the gap, and the coefficient above all on the assumption that electrons and holes have the same relaxation time. At 300 K they hold only for a perfect crystal, since a real one's defects can outnumber so few carriers.", "Each mass is that of one parabolic band with as many holes and the same conductivity or Seebeck coefficient. Those are of the holes alone, and count the undoped crystal's own among them.", "The values without an axis are for grains of all orientations side by side.", "While one sign of carrier conducts, the coefficient depends on how the relaxation time changes with energy, and not on its length. The second set of values has scattering in proportion to the density of states, which in doped crystals missed measurements by more, nearly always falling short, and sometimes had the wrong sign.", "Doping only moves the Fermi level in the static crystal's bands, which is crude at 10²¹ per cm³. Phonon drag and polarons are left out, and whether the crystal can be so doped or so heated isn't calculated.", "The remaining notes are on the crystal's structure and ground state.", "r²SCAN puts Cu's and Ag's filled d levels too high, so such a compound's gap is typically 0.6 to 1.1 eV too narrow, and can close."], "caution": "Some of these results are doubtful; see the notes after them.", "values": {"net_doping_per_cm3": [1e+18, 1e+19, 1e+20, 1e+21], "seebeck_coefficient_microvolt_per_K": {"300 K": [559, 366, 204, 86], "600 K": [102, 491, 314, 146], "900 K": [-176, 126, 361, 185]}, "seebeck_coefficient_with_scattering_by_density_of_states_microvolt_per_K": {"300 K": [417, 229, 92, 38], "600 K": [-408, -87, 188, 73], "900 K": [-212, -288, -106, 98]}, "seebeck_coefficient_by_axis_microvolt_per_K": {"a": {"300 K": [580, 386, 212, 86], "600 K": [93, 495, 317, 146], "900 K": [-179, 120, 361, 184]}, "c": {"300 K": [529, 339, 191, 85], "600 K": [117, 484, 308, 147], "900 K": [-170, 136, 360, 186]}}, "conductivity_over_relaxation_time_1e18_per_ohm_m_s": {"300 K": [0.025, 0.24, 2.2, 20], "600 K": [0.045, 0.2, 2.0, 18], "900 K": [0.5, 0.35, 1.7, 15]}, "conductivity_over_relaxation_time_by_axis_1e18_per_ohm_m_s": {"a": {"300 K": [0.021, 0.21, 2.1, 19], "600 K": [0.043, 0.19, 1.9, 17], "900 K": [0.5, 0.34, 1.6, 15]}, "c": {"300 K": [0.031, 0.3, 2.4, 21], "600 K": [0.047, 0.22, 2.1, 19], "900 K": [0.51, 0.36, 1.8, 16]}}, "undoped_seebeck_coefficient_microvolt_per_K": {"300 K": -594, "600 K": -288, "900 K": -192}, "undoped_seebeck_coefficient_with_scattering_by_density_of_states_microvolt_per_K": {"300 K": -697, "600 K": -322, "900 K": -200}, "undoped_seebeck_coefficient_by_axis_microvolt_per_K": {"a": {"300 K": -612, "600 K": -292, "900 K": -194}, "c": {"300 K": -560, "600 K": -281, "900 K": -187}}, "undoped_conductivity_over_relaxation_time_1e18_per_ohm_m_s": {"300 K": 0.00037, "600 K": 0.077, "900 K": 0.57}, "undoped_conductivity_over_relaxation_time_by_axis_1e18_per_ohm_m_s": {"a": {"300 K": 0.00036, "600 K": 0.076, "900 K": 0.56}, "c": {"300 K": 0.00039, "600 K": 0.079, "900 K": 0.58}}, "undoped_carriers_of_each_sign_per_cm3": {"300 K": 1400000000000000.0, "600 K": 3.4e+17, "900 K": 3e+18}, "fermi_level_below_the_valence_band_top_eV": {"300 K": [-0.09, -0.03, 0.04, 0.16], "600 K": [-0.26, -0.14, -0.02, 0.14], "900 K": [-0.37, -0.29, -0.11, 0.09]}, "conductivity_mass_in_electron_masses": {"300 K": [1.1, 1.2, 1.3, 1.4], "600 K": [1.4, 1.4, 1.4, 1.6], "900 K": [1.7, 1.7, 1.7, 1.8]}, "seebeck_mass_in_electron_masses": {"300 K": [1.7, 1.7, 2.1, 3.0], "600 K": [2.5, 2.6, 2.6, 2.9], "900 K": [2.7, 2.7, 2.8, 2.8]}, "highest_power_factor_over_relaxation_time_1e10_W_per_m_K2_s": {"300 K": 15, "600 K": 38, "900 K": 52}, "doping_at_that_power_factor_per_cm3": {"300 K": 7e+20, "600 K": 1e+21, "900 K": 1e+21}, "seebeck_coefficient_at_that_power_factor_microvolt_per_K": {"300 K": 102, "600 K": 146, "900 K": 185}, "gap_of_these_bands_eV": 0.43}, "structure": {"cell": {"a": 5.671, "c": 11.362}, "sites": [["Ag", "2a", 0, 0, 0], ["Cu", "2c", 0, 0.5, 0.25], ["In", "2b", 0, 0, 0.5], ["In", "2d", 0, 0.5, 0.75], ["S", "8g", 0.2318, 0.2588, 0.3668]], "relaxed_in": "r²SCAN", "starting_structure": "a calculated one from the Materials Project"}, "ground_state": {"method": "r²SCAN", "program": "dft", "energy_above_hull_meV_per_atom": 6, "magnetic_order": "none"}, "notes_on_the_results": {"notes": ["The undoped crystal's own electrons and holes change the coefficient by 10 μV/K or more up to 10¹⁹ per cm³ at 600 K and up to 10¹⁹ at 900 K, and the second set's often at heavier doping and lower temperature too. Those values, of which some even have their sign reversed, hang on the gap, and on giving electrons and holes the same relaxation time. r²SCAN usually makes a gap too narrow. HSE06 gives these bands a gap of 1.26 eV.", "The bands have a gap of 0.43 eV, against a gap of 0.44 eV without spin–orbit coupling.", "Within 0.3 eV of their top, the valence bands have maxima at Γ (one valley), at Γ (one valley, 0.08 eV lower) and at Γ (one valley, 0.11 eV lower).", "The highest power factor is sought among the dopings of 10¹⁷ to 10²¹ per cm³ that give the coefficient the carriers' own sign, and leave the Fermi level within 0.5 eV of the gap. At 600 and 900 K it is still rising at one of those limits."]}, "run_times": {"this_property": ["r²SCAN+SOC single point with band energies, 4 runs (8 atoms, 5×5×5 k-mesh): from 11 s (bands at 24 k-points) to 22 s (bands at 69 k-points) on 16 vCPUs (AMD EPYC), summing to 65 s.", "BoltzTraP2, band interpolation and Boltzmann transport (8 atoms, 12 bands, 138 irreducible k-points): 12 s on 4 vCPUs (Intel Xeon).", "BoltzTraP2, band interpolation and search for valleys (8 atoms, 12 bands, 138 irreducible k-points): 12 s on 4 vCPUs (Intel Xeon).", "Together these used 19 vCPU-minutes."]}}